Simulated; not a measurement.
{"formula": "ZnTe", "space_group": "F-43m", "property": "the optical frequencies, with the atoms that move in each", "method": {"name": "lattice dynamics at Γ, starting from the crystal as relaxed in LDA", "program": "our DFT code", "run_in": "LDA", "as_run": ["Our DFT code calculated the vibrations at Γ by perturbation theory in LDA, for the relaxed crystal."], "in_general": "The harmonic frequencies at the zone centre of the primitive cell are calculated in the ground state's own method and magnetic order, for a metal or an insulator. They leave out the longitudinal shift, anharmonicity and the rest of the zone, so they can't show that a crystal is stable. Against 15 or more crystals' measurements, r²SCAN's and HSE06's highest frequency was typically 2 or 3% off, more if soft. Our DFT code gives the force constants, or VASP the forces on displaced atoms, from which our own scripts take them. The scripts impose the crystal's symmetry and the acoustic sum rule, and find the modes."}, "notes": ["Our DFT code calculated the vibrations at Γ by perturbation theory in LDA, for the relaxed crystal."], "structure": {"cell": {"a": 5.996}, "sites": [["Zn", "4a", 0, 0, 0], ["Te", "4c", 0.25, 0.25, 0.25]], "relaxed_in": "LDA", "starting_structure": "a measured one from the Crystallography Open Database"}, "values": {"lowest_optical_vibration_at_Γ_in_cm⁻¹": 188, "highest_vibration_at_Γ_without_the_longitudinal_shift_in_cm⁻¹": 188}, "notes_on_the_results": {"notes": ["Optical vibrations at Γ in cm⁻¹: 188 (×3). Its kinetic energy is 66% Zn and 34% Te. In a polar crystal these are the transverse frequencies.", "Each element's frequency in cm⁻¹, if one of its atoms moved in every primitive cell, all in step, with the other atoms held, as a root mean square over sites and directions: Zn 153 and Te 110. The root mean square of all the frequencies at Γ, with the three acoustic ones as zero, is 133 cm⁻¹."]}, "run_times": {"this_calculation": ["Our DFT code, LDA DFPT Γ-point phonons with their ground state (2 atoms, 432 k-points): 4 s on 4 vCPUs (Intel Xeon)."]}}